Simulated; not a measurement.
{"formula": "Ca5Ga6O14", "space_group": "Cmc2_1", "property": "point defect", "of": {"defect": "Mn on Ga's site", "site": ["Ga", "8b", 0.1437, 0.1453, 0.7371]}, "method": {"name": "r²SCAN supercell at one k-point, searched from several starting structures in PBEsol, relaxed in VASP, given its energies by single points in our DFT code, corrected for its size, and set against HSE06's band edges", "program": "VASP 6.6.1 for the supercells' structures, with our DFT code for their energies, our DFT code for the band edges and the permittivity, and pydefect 0.10.1 for the correction", "known_error": "Twenty-nine levels of Ti to Cu, nearly all in tetrahedral semiconductors, were 0.2 eV from measured ones on average, but both in gaps of over 3.5 eV were 0.8 too high; formation energies were 0.5 eV off for Schottky and Frenkel pairs, nearly all in halides, and a like calculation of neutral oxygen vacancies was 0.8 eV off. All those tests but the oxygen vacancies' had VASP's energies for the supercells, and not our DFT code's. The cells weren't relaxed again in our DFT code, which would usually change the energies only slightly. A capture's relaxation and emission peak are more sensitive to that."}, "notes": ["Where Mn has a partly filled d or f shell, its levels are less sure, since r²SCAN misplaces such a shell.", "The remaining notes are on the crystal's structure and ground state.", "The gap in r²SCAN is typically 20 to 30% too narrow, by our tests."], "caution": "Some of these results are doubtful; see the notes after them.", "structure": {"cell": {"a": 11.49, "b": 11.269, "c": 10.473}, "sites": [["Ca", "4a", 0, 0.0268, 0], ["Ca", "8b", 0.1427, 0.316, 0.0452], ["Ca", "8b", 0.1586, 0.3999, 0.4974], ["Ga", "4a", 0, 0.1997, 0.3049], ["Ga", "4a", 0, 0.4997, 0.2799], ["Ga", "8b", 0.1437, 0.1453, 0.7371], ["Ga", "8b", 0.244, 0.097, 0.2687], ["O", "4a", 0, 0.1129, 0.6723], ["O", "4a", 0, 0.2005, 0.1314], ["O", "4a", 0, 0.3534, 0.3672], ["O", "4a", 0, 0.4884, 0.1082], ["O", "8b", 0.1253, 0.1245, 0.3794], ["O", "8b", 0.1263, 0.4342, 0.8665], ["O", "8b", 0.1608, 0.1494, 0.9096], ["O", "8b", 0.2138, 0.2781, 0.6626], ["O", "8b", 0.2346, 0.028, 0.654]], "relaxed_in": "r²SCAN", "starting_structure": "a calculated one from the Materials Project"}, "values": {"host_band_gap_eV": 4.91, "stable_charges": [2, 1, 0, -1], "transition_levels": [{"charges": "+2/+1", "above_valence_band_eV": 1.69, "below_conduction_band_eV": 3.22}, {"charges": "+1/0", "above_valence_band_eV": 2.44, "below_conduction_band_eV": 2.47}, {"charges": "0/-1", "above_valence_band_eV": 3.73, "below_conduction_band_eV": 1.18}], "formation_energy_with_fermi_level_at_valence_band_top_eV": {"+4": -2.41, "+2": -3.08, "+1": -1.39, "0": 1.05, "-1": 4.78, "-2": 10.29}, "formation_energy_with_fermi_level_in_mid_gap_eV": 1.05, "growth_for_these_energies": {"favours_the_defect": "most", "chemical_potentials_from_elements_at_0_K_eV": {"Mn": -0.31, "Ga": -0.17}, "in_equilibrium_with": ["solid Ca₃Ga₄O₉ from the Materials Project", "solid Ca₂MnGaO₅ from the Materials Project"]}, "unpaired_electrons": {"+2": 2, "+1": 3, "0": 4, "-1": 5}, "capture_of_a_carrier": {"charge_before": 1, "captures": "electron", "zero_phonon_line_eV": 2.47, "relaxation_energy_eV": 1.44, "mean_phonon_energy_meV": 74, "huang_rhys_factor": 19.5, "classical_barrier_to_nonradiative_capture_eV": 0.18, "emission_peak_if_radiative_eV": 1.03, "emission_width_at_300_K_eV": 0.81}}, "ground_state": {"method": "r²SCAN", "program": "our DFT code", "energy_above_hull_meV_per_atom": 2, "magnetic_order": "none"}, "notes_on_the_results": {"notes": ["Charges from +4 to −2 were calculated, in a supercell of 100 atoms whose images lie 11.3 Å apart. There, at one mean-value k-point, away from Γ, VASP relaxed 41 defect structures with PBEsol, and then, with r²SCAN, the best at each charge that the defect held. A relaxation stops, often at its first step in the second functional, once it is predicted to gain under 4 meV more in the first or 8 meV in the second, and that gain is counted. One that runs out of steps may have up to 50 meV left. The size correction (after Kumagai and Oba) uses a static permittivity of 7.8 to 11.8 by axis. Of three sites it is on the one that is lowest at a charge of +4, by 0.48 and 0.69 eV in PBEsol. Its other charges were started only there, and on another site its levels may differ. Of the four sites that Ga has, only three were calculated.", "Aligned by the mean electrostatic potential, HSE06's valence-band top lies 0.76 eV below r²SCAN's, and its conduction-band bottom 0.34 eV above r²SCAN's, whose gap is 3.81 eV with the supercell's settings. Unless it is said below, a deep level stays put while those edges move, so its depth changes by that edge's shift.", "The formation energies and levels are from single points in our DFT code with r²SCAN, at the same k-point, on the structures that VASP relaxed: the perfect cell's and the defect's at charges of +4, +2, +1, 0, −1 and −2. The elements' energies are our DFT code's too, as the chemical potentials are. The structures, the spins, the orbitals that decide which states count and the relaxation that follows a capture are VASP's. So are r²SCAN's own gap and band edges above. Any other structure's energy is VASP's, plus the two codes' difference at the nearest of those charges.", "At a charge of +2, with two unpaired electrons and 89% of the atoms' spin on one Mn, it has 4 O at 1.65 to 1.74 Å, where Ga had 4 O at 1.82 to 1.90 Å. At a charge of +1, with three unpaired electrons and 93% of the atoms' spin on one Mn, it has 4 O at 1.72 to 1.83 Å, where Ga had 4 O at 1.82 to 1.90 Å. At a charge of 0, with four unpaired electrons and 94% of the atoms' spin on one Mn, it has 4 O at 1.83 to 1.96 Å, where Ga had 4 O at 1.82 to 1.90 Å. At a charge of −1, with five unpaired electrons and 94% of the atoms' spin on one Mn, it has 4 O at 1.95 to 2.11 Å, where Ga had 4 O at 1.82 to 1.90 Å.", "These energies put the crystal 2 meV per atom above its competing phases of other formulas, which is within the functional's error, so it is taken as level with them, which narrows the chemical potentials' range or fixes them.", "At a charge of +1 the defect can capture an electron from the conduction-band bottom, which frees 2.47 eV. The atoms then move, by 3.6 amu^½ Å in mass-weighted distance, and give 1.44 eV to phonons, so the emission peaks at 1.03 eV. Of that relaxation, 0.38 eV is the correction for the cell's size, mostly for the ions' polarisation beyond it. The motion and its forces are only those within the cell. By the forces that set off that motion, the phonons' mean energy is 74 meV, and so the Huang–Rhys factor is 19. That makes the band 0.77 eV wide at half its height in the cold, and 0.81 eV at 300 K. The two states' parabolas cross 0.18 eV up, which is the classical barrier to capture without light. Any error in HSE06's gap passes into these energies. Stiff modes rule the phonons' mean energy, so the Huang–Rhys factor is a lower bound. This isn't the light of a transition within Mn's own d or f shells, which wasn't calculated. In our tests in GaN, this method's emission peaks were 0.15 to 0.9 eV too low.", "O₂ is taken as no richer than at 1000 K and 1 bar, and all else is at 0 K. With the Fermi level less than 1.54 eV above the valence-band top, or less than 0.13 eV below the conduction-band bottom, its energy is below zero, so it would form until it had pushed the Fermi level back.", "The size correction reaches 2.4 eV, so the energy at a charge of +4 is less sure. Only the nearest neighbours are listed, so longer bonds may be left out. HSE06 often makes so wide a gap too narrow, by a few tenths of an eV or, in the widest, by over 2 eV, so levels may lie further from one edge or both than is given, and one just inside the true gap may be missed. The edges' error also passes into the formation energies of charged states, and of those with a shallow or localised carrier."]}, "run_times": {"this_property": ["Our DFT code, r²SCAN single point, 8 runs: from 30 s (50 atoms, 16 k-points) to 2.5 min (100 atoms, 1 k-point, spin-polarised, charged cell) on 4 vCPUs, summing to 13 min.", "Our DFT code, HSE06 single point with band energies (50 atoms, 8 k-points, bands at 1 k-point): 5.7 min on 16 vCPUs (AMD EPYC).", "Our DFT code, r²SCAN single point with band energies (50 atoms, 32 k-points, bands at 4 k-points): 14 s on 16 vCPUs (AMD EPYC).", "Our DFT code, r²SCAN DFPT Γ-point phonons, permittivity and Born charges with their ground state (50 atoms, 16 k-points, further k-points of its own for the field's response): 5.0 min on 16 vCPUs (AMD EPYC).", "pydefect, finite-size charge corrections, 41 runs: 2 to 3 s each on 4 vCPUs, summing to 1.7 min.", "Its runs, timed or not, include those on the perfect crystal, and any on an element, but not those behind its hull of competing phases."]}}